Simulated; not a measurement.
{"formula": "LaCuSe2", "space_group": "P3m1", "property": "relaxed structure and formation energy", "method": {"name": "r²SCAN+rVV10", "program": "dft"}, "notes": ["A learned potential took the relaxation's first steps, and DFT finished it. No distortion of lower symmetry was looked for, except any that an order of spins or orbitals brings, so the crystal may be unstable against one.", "The hull is built from a list of measured and predicted phases of these elements, in the same method. Most of those were relaxed by a learned potential and then loosely by DFT, which in a few left the potential's cell as it was.", "In our tests the cohesive energies of 22 transition metals missed by 0.4 eV per atom on average, and a compound carries its elements' errors in proportion.", "A label such as Se1 counts that element's sites, in the structure's order.", "The formation energy is relative to double hcp La, fcc Cu and trigonal Se.", "r²SCAN+rVV10 puts Cu's and Ag's filled d levels too high, so such a compound's gap is typically 0.6 to 1.1 eV too narrow, and can close."], "caution": "Some of these results are doubtful; see the notes after them.", "structure": {"cell": {"a": 4.229, "c": 6.501}, "sites": [["La", "1a", 0, 0, 0], ["Cu", "1b", "1/3", "2/3", 0.3803], ["Se", "1b", "1/3", "2/3", 0.7518], ["Se", "1c", "2/3", "1/3", 0.2847]], "relaxed_in": "r²SCAN+rVV10", "before_relaxation": {"source": "a calculated one from the Alexandria database", "space_group": "P3m1", "cell": {"a": 4.272, "c": 6.546}, "sites": [["La", "1a", 0, 0, 0], ["Cu", "1b", "1/3", "2/3", 0.3804], ["Se", "1b", "1/3", "2/3", 0.755], ["Se", "1c", "2/3", "1/3", 0.282]]}}, "values": {"formation_energy_eV_per_atom": -1.435, "energy_above_hull_meV_per_atom": 113, "cohesive_energy_eV_per_atom": 4.88, "band_gap_eV": 1.55, "gap_is_direct": false, "least_direct_gap_eV": 1.75, "density_g_per_cm3": 5.94, "volume_Å3_per_atom": 25.17, "magnetic_order": "none", "dimensions_of_bonding": 3, "is_polar": true, "nearest_neighbours_Å": {"Cu–Se": 2.42, "La–Se": 2.93}, "neighbours": {"La": "6 Se (3 at 2.93 and 3 at 3.06 Å) and 3 Cu at 3.47 Å [LaSe₆ octahedron]", "Cu": "4 Se (1 at 2.42 and 3 at 2.52 Å) and 3 La at 3.47 Å [CuSe₄ tetrahedron, angles 104 to 114°]", "Se1": "1 Cu at 2.42 Å and 3 La at 2.93 Å", "Se2": "3 Cu at 2.52 Å and 3 La at 3.06 Å"}, "lowest_mixture_of_other_formulas": [{"formula": "La10Se19", "space_group": "P4_2/n", "share_of_atoms": 0.725, "formation_energy_eV_per_atom": -2.102, "structure_is_from": "the Materials Project"}, {"formula": "Cu", "share_of_atoms": 0.212}, {"formula": "Cu3Se2", "space_group": "P-42_1m", "share_of_atoms": 0.062, "formation_energy_eV_per_atom": -0.182, "structure_is_from": "the Materials Project"}], "energy_above_that_mixture_meV_per_atom": 101}, "measured": ["Measured on CuLaSe2 (monoclinic, P21/c): density 6.65 g/cm³ (X-ray).", "Measured on LaCuSe2 (P21/c): volume 23.06 Å³/atom (diffraction)."], "notes_on_the_results": {"notes": ["Through its 6 Se, La shares edges with 6 La and 3 Cu, and corners with 6 Cu. Through its 4 Se, Cu shares edges with 3 La, and corners with 6 La and 6 Cu (Cu–Se–Cu 114°).", "The crystal lies 113 meV per atom above another structure of this formula, a measured one (COD 1532579) in space group P2_1/c. That structure has a formation energy of −1.548 eV per atom and 23.0 Å³ per atom, and is listed with 16 atoms in its primitive cell. On its own mesh of k-points, that structure's gap is 1.2 eV in r²SCAN+rVV10.", "The relaxed crystal is itself among the listed phases, one built by analogy with a form of TbCuSe₂.", "No moments survive from a start with parallel spins.", "The band gap is indirect, from Γ to L. The least direct gap lies at Γ."], "on_the_method": {"known_error": "On compounds with a large volume per atom in our tests, it missed measured formation enthalpies by 0.06 eV per atom and volumes by 1.7% on average. Its competing phases and elements may have used any of our builds. Put on one zero, their energies agreed within 0.13 meV per atom in nine of ten, but about one magnetic run in fifty ended in another state."}}, "run_times": {"relaxation_and_ground_state": ["The learned potential PET-MAD, first guess at the structure, which DFT may not use (4 atoms): 14 s on 4 vCPUs (AMD EPYC).", "r²SCAN+rVV10 single point, 2 runs (4 atoms): 8 s (108 k-points, spin-polarised) and 14 s (450 k-points) on 4 vCPUs (Intel Xeon).", "r²SCAN+rVV10 relaxation (4 atoms, 108 k-points, 6 steps): 9 s on 4 vCPUs (Intel Xeon).", "r²SCAN+rVV10 single point with band energies, 3 runs (4 atoms, 144 k-points): from 10 s (bands at 15 k-points) to 15 s (bands at 103 k-points) on 4 vCPUs (Intel Xeon), summing to 36 s.", "Together these used 5.4 vCPU-minutes."]}}